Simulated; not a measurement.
{"formula": "Pd4Si", "space_group": "P4/nbm", "property": "electric field gradients and quadrupole couplings", "method": {"name": "r²SCAN", "program": "our DFT code", "known_error": "In our tests on 74 crystals, 83 quadrupole couplings of various elements lay typically 10% from the measured ones, and within 25% four times in five, though small ones can be far off."}, "notes": ["The gradients are for atoms at rest. Vzz is the tensor's principal value of largest size. A coupling is the size of eQVzz/h, for the isotope's tabulated quadrupole moment Q (Stone, IAEA, INDC(NDS)-0833, 2021).", "The gradient at Pd is what is left of large parts that cancel. In our repeats of gradients over 0.3 × 10²¹ V/m² that passed our other checks, our DFT code's and VASP's sizes differed by over a quarter at 3 of 36 sites of Pd and 12 of 55 of Pt."], "caution": "Some of these results are doubtful; see the notes after them.", "structure": {"origin_choice": 2, "cell": {"a": 5.548, "c": 4.88}, "sites": [["Pd", "8m", 0.0788, 0.9212, 0.2586], ["Si", "2a", 0.25, 0.25, 0]], "relaxed_in": "r²SCAN", "starting_structure": "a calculated one from the Open Quantum Materials Database"}, "values": {"sites": {"Pd": {"Vzz_1e21_V_per_m2": -5.34, "asymmetry": 0.64, "Vzz_axis": "at right angles to c (towards a neighbouring Pd)", "isotope": "105Pd", "quadrupole_coupling_size_MHz": 85.2, "highest_NQR_line_MHz": 23.9}, "Si": {"Vzz_1e21_V_per_m2": 0.96, "asymmetry": 0.0}}}, "ground_state": {"method": "r²SCAN", "program": "our DFT code", "energy_above_hull_meV_per_atom": 39, "magnetic_order": "none"}, "notes_on_the_results": {"notes": ["By Löwdin's projections, Pd's d orbitals hold 9.34 electrons, and dxy + dx²−y² − (dxz + dyz)/2 − dz² is −0.08, with z along the axis of Vzz. These counts move charge from anions to cations, so they compare only between sites with like neighbours, and to about 0.03 electron. A positive imbalance makes Vzz more positive, but uneven p orbitals, which aren't counted, often outweigh it.", "At Si, a coarser mesh of k-points may change the gradient by up to a quarter, or by 0.04 × 10²¹ V/m² where it is small.", "The remaining notes are on the crystal's structure and ground state.", "Another structure of this formula, one from Alexandria in space group Cmmm, lies 18 meV per atom below the crystal."]}, "run_times": {"this_property": ["Our DFT code, r²SCAN single point with electric field gradients (10 atoms, 2,662 k-points): 16 s on 16 vCPUs (AMD EPYC).", "Our DFT code, r²SCAN single point with electric field gradients (10 atoms, 1,152 k-points): 23 s on 4 vCPUs (AMD EPYC).", "Our DFT code, r²SCAN single point (10 atoms, 588 k-points): 22 s on 4 vCPUs (AMD EPYC).", "Together these used 7.3 vCPU-minutes."]}}